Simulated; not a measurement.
{"property": "capture of carriers at a defect's level", "host": "monoclinic HfO₂", "formula": "HfO2", "space_group": "P2_1/c", "defect": "vanadium (V, which isn't a vacancy) on a site of Hf", "symbol": "V_Hf", "level": "(+1/0)", "series": ["Capture at the levels of V_Hf in monoclinic HfO₂", "Capture at the (+1/0) level of V_Hf in monoclinic HfO₂, alone and with a neighbouring defect", "Capture at the (+1/0) level of defects on a site of Hf in monoclinic HfO₂", "Capture at the (+1/0) level of V on a cation's site, in several hosts"], "method": "Every value is calculated by DFT, and not measured, in our plane-wave PAW DFT code. Each is under its method's name: the screened hybrid HSE06; DD-r²SCAN, which is r²SCAN with a share of 1/ε∞ = 0.22 of unscreened exact exchange; the middle-range hybrid HISS; or plain r²SCAN, whose gap is too narrow. The cell has 144 sites, on r²SCAN's lattice, with one mean-value k-point and smooth cutoffs centred on 510 eV (HSE06 and HISS) and 540 eV (DD-r²SCAN and r²SCAN). Each charge's start came from a search of many sites, shapes and spins in r²SCAN and HSE06. HSE06 relaxed those starts. To find two states that a downhill path joins, one charge's structure is then given the other charge and relaxed. Each method relaxed both states at those spins, and followed each along the line through the minima, with closed shells kept unpolarised. Lower electronic states were searched for at both minima's structures, and not at the other points. The points take a looser SCF tolerance than the default, which moved a test's energy by under 0.2 meV. Where the carrier leaves its orbital on the defect, the difference of the two curves is extended as a straight line. Levels have Kumagai and Oba's correction (Phys. Rev. B 89, 195205), and count from that method's own band edges. The ions beyond the cell are added, as a second vibration that a point charge displaces, to the relaxation energies, Huang–Rhys factors, light, barriers and cross-sections. Cross-sections follow Alkauskas, Yan and Van de Walle (Phys. Rev. B 90, 075202), on each method's anharmonic curves. All take HSE06's electron–phonon coupling with the bands within 26 meV of the edge, uncorrected for the cell's charge, and a point charge's Sommerfeld factor at HSE06's harmonic mean mass. That analysis is by our own code. There is no spin–orbit coupling, dispersion term, vibrational entropy or narrowing of the gap by vibrations.", "lab_check": {"result": "This kind missed most of the marks that were set before it was compared with measurements. Only its levels passed. The figures are HSE06's, mostly for Si, Ge and GaN, and no gate oxide or silicon nitride was checked.", "levels": "Passed in HSE06 and DD-r²SCAN, and missed in the other two. 55 of 57 were found, and missed by 0.13 eV on average (10% of the gap), and by up to 0.67. DD-r²SCAN's missed by 0.13, HISS's by 0.18 and r²SCAN's by 0.28. Differences within a host missed by 0.14 eV, which is 90% of their mean size, though those over 0.2 eV had the right sign in 93% of pairs. The only three in oxides (Ga₂O₃ and ZnO) were all about 0.4 eV too shallow (34 to 71% of their depth). HSE06's gaps of GaN and AlN are 8% too narrow, and the other hybrids' 5 to 16% too wide. Oxides' gaps may be further off.", "relaxation_energies": "Missed. 20 were too large by 0.17 eV on average (53% of the measured mean), as an offset and not a factor, and the other hybrids' were larger still. In GaN about 0.07 eV of that comes from how the measured ones are defined. Changes within a host were good to 28%, and those over 0.1 eV had the right sign in 96% of pairs. Ten phonon energies were 37% too low, largely as they leave out the ions beyond the cell.", "light": "Missed. All 16 energies were too low, by 0.45 eV on average (17%; DD-r²SCAN's missed by 12% and HISS's by 11%) and by up to 1.3 in ZnO, though changes over 0.2 eV within a host all had the right sign. Ten widths in GaN were within 11% on average, but their order was unreliable.", "cross_sections": "Missed badly. 30 of 44 got a value. The 16 that release under three times their relaxation energy were off by a median factor of 10, and by up to 10⁵. The other 14 were off by a median factor of about 6,000, and by up to 10¹⁰ or more, nearly all too low, as were all 7 at attractive centres.", "barriers": "Missed. The cross-sections' own had a value for only 11, which missed by 0.02 eV on average, or as much as their size. Of the 16 classical barriers on the curves, 8 were under 0.1 eV, and the rest were 0.12 to 2.3 eV. So a high barrier or a small cross-section here doesn't show that the real capture is slow."}, "known_error": "A random sample, of 69 levels of 25 defects, was repeated in HSE06 in a cell about twice as large, at one k-point. In gaps over 2 eV the levels moved by 0.3% of the gap on average, the relaxation energies by 1.5% of their mean and the barriers by 5% of theirs. In narrower gaps those were 1.3%, 7% and 27%, the last mostly in a few cases. Cross-sections typically moved under twofold, but at worst by over 10⁵ (in Ge). By the later, fuller set of those repeats, about one in nine distances between the minima, and one in seven Huang–Rhys factors, moved by 10% or more. Searching 26 crossings in all coordinates changed their barriers by about 20% of their mean, and lowered 5 by over 0.1 eV. In a small cell, VASP's HSE06 repeated 172 sums of the two relaxation energies to 0.3% of their mean in the wider gaps, and to 0.5% in the narrower. In one more it ended in another electronic state, and was 55% higher. A barrier that rests on an extended curve is rough. Searching 47 defects again, with three times the random moves, found a state that was over 0.1 eV lower at 5 of their 154 stable charges (3%), all in oxides.", "definitions": "Q is the mass-weighted distance along the straight line from the higher charge's minimum (x = 0) to the lower's (x = 1). A charge's relaxation energy is its energy at the other's structure above its own minimum. Its phonon energy is from the cell's curvature along Q about that minimum, and its Huang–Rhys factor counts the phonons in its relaxation. A barrier on the curves is the least classical energy at which the two states meet, with the carrier at its band's edge. Tunnelling or a crossing off the line can make a real activation energy far lower, and a repulsive centre's field adds to it. Marcus's is (released − λ)²/4λ, for the mean relaxation energy λ, where the two are within twofold. A capture is inverted if it releases more than the final charge's relaxation energy. Light's energies are vertical ones, between the level and that band's edge. They're given where they lie in the gap and both charges keep the carrier on the defect, and don't show that it glows. A width is at half height, for a Gaussian. It takes one vibration along the line for all those in the cell, and so is narrower than they would give wherever soft and stiff ones both take part. A cross-section is for direct capture by many phonons alone, into one final structure, and is the coefficient over √(3kT/m), with the density-of-states mass. It leaves out capture through excited or hydrogen-like states, other vibrations, Auger capture and light, so a real one can be far larger. The carrier is taken to be in its band, though many oxides trap holes by themselves. A host's atom between the sites, with an empty site beside it, has sometimes just swung aside by about 1 Å, with its bonds whole. A small v is a vacancy.", "notes_with_values_in_HSE06_unless_they_name_another_method": ["In this host HSE06 traps a hole with no defect, about 0.11 eV from its band's edge. So a defect binds one only by as much as its level is deeper than that."], "band_gap_eV": {"HSE06": 5.72, "DD-r²SCAN": 6.58, "HISS": 6.58, "r²SCAN": 4.59}, "level_above_valence_band_eV": {"HSE06": 1.59, "DD-r²SCAN": 1.84, "HISS": 1.62, "r²SCAN": 1.33}, "distance_between_the_minima_u½Å": {"HSE06": 3.27, "DD-r²SCAN": 3.3, "HISS": 3.28, "r²SCAN": 2.13}, "longest_move_of_an_atom_Å": {"HSE06": 0.29, "DD-r²SCAN": 0.3, "HISS": 0.3, "r²SCAN": 0.19}, "part_of_each_relaxation_energy_from_ions_beyond_the_cell_eV": 0.28, "states": [{"charge": 1, "net_spin_μB": 0, "structure_in_HSE06": "One V lies on a 7-fold site of Hf, with 6 O at 1.71 to 2.35 Å.", "relaxation_energy_eV": {"HSE06": 0.99, "DD-r²SCAN": 1.04, "HISS": 1.13, "r²SCAN": 0.84}, "phonon_energy_meV": {"HSE06": 28, "DD-r²SCAN": 29, "HISS": 31, "r²SCAN": 34}, "Huang_Rhys_factor": {"HSE06": 29.0, "DD-r²SCAN": 30.0, "HISS": 31.0, "r²SCAN": 20.0}}, {"charge": 0, "net_spin_μB": 1, "structure_in_HSE06": "One V lies on a 7-fold site of Hf, with 7 O at 1.82 to 2.35 Å.", "relaxation_energy_eV": {"HSE06": 1.22, "DD-r²SCAN": 1.27, "HISS": 1.34, "r²SCAN": 0.96}, "phonon_energy_meV": {"HSE06": 27, "DD-r²SCAN": 28, "HISS": 28, "r²SCAN": 35}, "Huang_Rhys_factor": {"HSE06": 38.0, "DD-r²SCAN": 39.0, "HISS": 41.0, "r²SCAN": 23.0}}], "electron_capture": {"reaction": "V_Hf(+1) + e⁻ → V_Hf(0)", "centre": "attractive", "energy_released_eV": {"HSE06": 4.13, "DD-r²SCAN": 4.74, "HISS": 4.96, "r²SCAN": 3.26}, "barrier_rests_on_an_extended_curve_in": "HSE06, DD-r²SCAN, HISS and r²SCAN", "barrier_on_the_curves_eV": {"DD-r²SCAN": "over 2.5", "HISS": "over 2.5"}, "Marcus's_barrier_eV": {"HSE06": 2.07, "DD-r²SCAN": "over 2.5", "HISS": "over 2.5", "r²SCAN": 1.55}, "emitted_light_eV": {"HSE06": 2.91, "DD-r²SCAN": 3.47, "HISS": 3.61, "r²SCAN": 2.3}, "its_width_at_0_K_eV": {"HSE06": 0.54, "DD-r²SCAN": 0.55, "HISS": 0.57, "r²SCAN": 0.53}, "absorbed_light_that_frees_the_carrier_eV": {"HSE06": 5.12, "DD-r²SCAN": 5.79, "HISS": 6.08, "r²SCAN": 4.09}, "doubts_on_the_cross_section": "In HSE06 the capture releases over three times its relaxation energy, where one vibration gives far too little, and other routes usually take over. An attractive centre often captures much faster through its hydrogen-like states.", "direct_multiphonon_cross_section_at_300_K_cm²": {"HSE06": "under 1e-24", "DD-r²SCAN": "under 1e-24", "HISS": "under 1e-24", "r²SCAN": "under 1e-24"}, "in_HSE06": {"coupling_eV_per_u½Å": 0.0006, "coupling_taken_at": "V_Hf(0)", "Sommerfeld_factor_at_300_K": 10.0}}, "hole_capture": {"reaction": "V_Hf(0) + h⁺ → V_Hf(+1)", "centre": "neutral", "energy_released_eV": {"HSE06": 1.59, "DD-r²SCAN": 1.84, "HISS": 1.62, "r²SCAN": 1.33}, "barrier_on_the_curves_eV": {"HISS": 0.08, "r²SCAN": 0.09}, "Marcus's_barrier_eV": {"HSE06": 0.05, "DD-r²SCAN": 0.1, "HISS": 0.03, "r²SCAN": 0.05}, "emitted_light_eV": {"HSE06": 0.59, "DD-r²SCAN": 0.79, "HISS": 0.49, "r²SCAN": 0.49}, "its_width_at_0_K_eV": {"HSE06": 0.45, "DD-r²SCAN": 0.45}, "absorbed_light_that_frees_the_carrier_eV": {"HSE06": 2.81, "DD-r²SCAN": 3.11, "HISS": 2.96, "r²SCAN": 2.29}, "doubts_on_the_cross_section": "With the coupling at V_Hf(0) instead, HSE06 gives 7.3e-18 cm².", "direct_multiphonon_cross_section_at_300_K_cm²": {"HSE06": 3.4e-16, "DD-r²SCAN": 4.4e-17, "HISS": 1e-15, "r²SCAN": 4.2e-16}, "its_range_among_the_hybrids_in_decades": 1.4, "in_HSE06": {"coupling_eV_per_u½Å": 0.012, "coupling_taken_at": "V_Hf(+1)", "Sommerfeld_factor_at_300_K": 1.0, "coefficient_at_300_K_cm³_per_s": 2.2e-09, "cross_section_cm²": {"150 K": 2.7e-16, "450 K": 4.7e-16}, "its_activation_energy_near_300_K_eV": 0.02}}, "agreement_between_methods": {"the_level_lies": {"in the gap's lower half": "HSE06, DD-r²SCAN, HISS and r²SCAN"}, "the_lower_barrier_on_the_curves_is": {"the hole's": "HSE06, DD-r²SCAN, HISS and r²SCAN"}, "the_electron's_capture_is": {"inverted": "HSE06, DD-r²SCAN, HISS and r²SCAN"}, "the_hole's_capture_is": {"inverted": "HSE06, DD-r²SCAN, HISS and r²SCAN"}, "range_of_λ_among_the_hybrids_as_percent_of_its_mean": 11}, "atoms_in_HSE06": {"orbital_that_takes_the_carrier": "By Löwdin's projections at x = 0.5 and one k-point, which can make like atoms differ, it has 77% on V1 (mostly d) and 5% on O2 (mostly p), and 0% on the half of the atoms that is furthest from the defect.", "bonds_and_near_distances_that_change_most_Å_from_+1_to_0": ["O7–V1 2.679 → 2.345", "O3–Hf3 2.561 → 2.255", "O3–V1 1.896 → 2.183", "O1–Hf2 2.326 → 2.149", "Hf1–O1 2.312 → 2.189", "O2–V1 1.743 → 1.866"], "columns": "atom | place at x = 0, in Å from the defect's middle | move to x = 1, in Å | moments at x = 0 and 1, in μB | Bader charges likewise", "nearest_atoms": ["V1 | 0.00 0.00 0.00 | -0.06 -0.09 -0.02 | 0.00 0.97 | 2.44 2.27", "O1 | 0.85 -1.28 -0.73 | 0.07 -0.15 -0.02 | 0.00 -0.01 | -1.10 -1.24", "O2 | 1.37 1.05 0.23 | 0.04 0.00 -0.04 | 0.00 0.00 | -1.13 -1.25", "O4 | 0.54 -0.59 1.77 | 0.03 -0.08 -0.04 | 0.00 0.01 | -1.25 -1.28", "O5 | -1.59 -1.03 0.78 | -0.07 -0.06 0.08 | 0.00 0.00 | -1.34 -1.36", "O7 | -1.43 -1.24 -1.90 | 0.11 0.16 0.17 | 0.00 0.00 | -1.36 -1.37", "Hf1 | 0.18 -2.18 -2.76 | 0.04 0.03 0.06 | 0.00 0.00 | 2.77 2.77", "Hf2 | 2.74 -2.62 -0.50 | -0.03 0.01 0.00 | 0.00 0.00 | 2.77 2.77", "Hf3 | 0.28 3.01 -2.69 | -0.04 -0.03 0.02 | 0.00 0.00 | 2.76 2.77"]}, "curves_in_HSE06": {"columns": "x | Q in u½Å | the cell's energy in eV above its own minimum, of V_Hf(+1) | of V_Hf(0). Brackets mark a point that the curve leaves out, as one charge's electrons are changing their state there or before it, and a dash one that wasn't obtained.", "points": ["-1.26 | -4.13 | 2.634 | –", "-0.98 | -3.21 | 1.436 | (4.640)", "-0.70 | -2.27 | 0.640 | 3.137", "-0.41 | -1.34 | 0.197 | 2.019", "0.00 | 0.00 | 0.000 | 0.937", "0.25 | 0.82 | 0.055 | 0.514", "0.50 | 1.63 | 0.200 | 0.227", "0.75 | 2.45 | 0.418 | 0.057", "1.00 | 3.27 | 0.707 | 0.000", "1.39 | 4.55 | 1.330 | 0.154", "1.77 | 5.77 | 2.168 | 0.634", "2.10 | 6.88 | 3.219 | 1.444", "2.42 | 7.92 | (4.582) | 2.589"]}, "host_crystal": {"primitive_cell_Å": ["5.1136 0.0000 -0.0068", "0.0000 5.1816 0.0000", "-0.8647 0.0000 5.2237"], "supercell_matrix": [[-1, 2, -1], [1, 2, 1], [2, -1, -1]], "nearest_image_Å": 12.4, "means_over_directions_in_r²SCAN": {"optical_permittivity": 4.55, "static_permittivity": 17.6, "mean_longitudinal_optical_phonon_meV": 83}, "masses_of_one_band_and_valley_in_HSE06": {"electron": {"density_of_states": 1.6, "harmonic_mean": 1.3}, "hole": {"density_of_states": 3.1, "harmonic_mean": 2.7}}}, "run_times": ["HSE06 relaxation and search for lower electronic states in our DFT code, 3 runs (144 atoms): 37 to 51 s each on one H200.", "HSE06 in our DFT code: both charges' relaxations, the points of both curves, and the searches for lower electronic states (144 atoms): 286 s on one H200.", "HSE06 relaxation of the perfect supercell, and band edges in the primitive cell, in our DFT code (144 atoms): 19 s on one H200.", "HSE06 electron–phonon couplings with the band edges in our DFT code (144 atoms): 179 s on one H200.", "DD-r²SCAN in our DFT code: both charges' relaxations, the points of both curves, and the searches for lower electronic states (144 atoms): 324 s on one H200.", "DD-r²SCAN relaxation of the perfect supercell, and band edges in the primitive cell, in our DFT code (144 atoms): 17 s on one H200.", "HISS in our DFT code: both charges' relaxations, the points of both curves, and the searches for lower electronic states (144 atoms): 362 s on one H200.", "HISS relaxation of the perfect supercell, and band edges in the primitive cell, in our DFT code (144 atoms): 49 s on one H200.", "r²SCAN in our DFT code: both charges' relaxations, the points of both curves, and the searches for lower electronic states (144 atoms): 1,091 s on 32 vCPUs (AMD EPYC).", "r²SCAN relaxation of the perfect supercell, and band edges in the primitive cell, in our DFT code (144 atoms): 20 s on 32 vCPUs (AMD EPYC)."]}